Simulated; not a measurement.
{"material": "amorphous Al₄₆Nb₂₄Hf₂₂Ta₈ oxide", "family": "optical oxide films and glasses", "design": {"base": "Al", "second": "Ta", "second_percent": 8, "third": "Hf", "third_percent": 22, "fourth": "Nb", "fourth_percent": 24}, "nominal_atomic_percent": {"Al": 15.7, "Hf": 7.51, "Nb": 8.19, "O": 65.87, "Ta": 2.73}, "method": "The learned potential PET-MAD-S 1.6 cooled 6 melts of about 98 atoms (starting temperature 3200 to 4200 K) at 70 to 93 K/ps, with its pressure corrected to DFT's, to 45% of their starting temperature, and then to 300 K in a few ps. r²SCAN+rVV10 then relaxed each glass's atoms and volume at 0 K. Springs kept the hot anions from pairing. So fast a quench leaves more disorder than a real glass has, and the composition may really crystallise or unmix. VASP then calculated the cells in r²SCAN+rVV10 at one k-point, without spin. A cell counts as relaxed if no force is over 0.15 eV/Å. A learned potential proposes how the ions follow a strain or a field, and directions in which it slides are pinned. That can leave one cell's modulus a fifth too high. The moduli are Voigt's averages, an upper bound. Neighbours are counted within 1.32 times the cation's usual distance to its three nearest anions, and their means are over the cations. The mean bond length averages each kind of bond's median. The formation energy is from the elements' crystals and molecules, whose runs had their own cutoff and k-meshes, with no correction. The electrons' responses are plain r²SCAN's. The spectrum is of independent electrons on a finer mesh, with the empty bands raised by HSE06's shift. Tauc's line is fitted where α is 30,000 to 200,000 per cm, and no gap is given where it ends well below the cells' lowest transitions. The index is at 633 nm, from ε∞ in a finite field, with that spectrum's dispersion.", "check_against_measurements": {"summary": "Against measurements on dense films and bulk glasses of oxides and oxynitrides, this method's mean error, and its root-mean-square error in a change, were: density 1% low and 5% (45 cases); Young's modulus 18% low and 21% (29 cases); index 1% high and 3% (34 cases); dielectric constant κ 3% low and 37% (76 cases); Tauc gap 13% low and 23% (31 cases, and 1 with no value). Over amorphous materials of all sorts, they were 1% high and 2% for 50 bond lengths, and 1% high and 13% for 53 coordination numbers. No formation energy or thermal conductivity was compared.", "properties": {"density": {"bar": "met", "least_change_taken_as_resolved": "12%"}, "Young's modulus": {"bar": "missed, with an error in a change of 21% (23% among films), against a bar of 11% and 64% for predicting no change", "least_change_taken_as_resolved": "26%"}, "refractive index": {"bar": "missed, with an error in a change of 4.1% among films, against a bar of 3.5% and 19% for predicting no change", "least_change_taken_as_resolved": "7%"}, "dielectric constant κ": {"bar": "missed, with an error in a change of 37% (45% among films), against a bar of 15% and 90% for predicting no change", "least_change_taken_as_resolved": "57%"}, "Tauc gap": {"bar": "missed, with an error in a change of 23%, against a bar of 9% and 39% for predicting no change", "least_change_taken_as_resolved": "26%"}, "mean bond length": {"bar": "missed, with an error in a change of 2.7% among films, against a bar of 2% and 22% for predicting no change", "least_change_taken_as_resolved": "4%"}, "mean coordination number": {"bar": "missed, with an error in a change of 13% (15% among films), against a bar of 10% and 69% for predicting no change", "least_change_taken_as_resolved": "17%"}}}, "density_g_per_cm3": {"mean": 5.656, "standard_error": 0.05, "cells": 6}, "youngs_modulus_gpa": {"mean": 127.613, "standard_error": 4.955, "cells": 6}, "refractive_index": {"mean": 1.98, "standard_error": 0.008, "cells": 4}, "static_dielectric_constant": {"mean": 15.222, "standard_error": 0.419, "cells": 4}, "tauc_gap_ev": {"mean": 4.379, "standard_error": 0.04, "cells": 4}, "mean_coordination": {"mean": 5.495, "standard_error": 0.037, "cells": 6}, "mean_bond_length_angstrom": {"mean": 1.957, "standard_error": 0.001, "cells": 6}, "formation_energy_ev_per_atom": {"mean": -3.205, "standard_error": 0.005, "cells": 6}, "reuss_lower_bound_on_youngs_modulus_gpa": 114.11, "neighbours": {"Al": {"O": {"number": 4.587, "median_distance_angstrom": 1.807}}, "Hf": {"O": {"number": 6.614, "median_distance_angstrom": 2.115}}, "Nb": {"O": {"number": 5.979, "median_distance_angstrom": 2.001}}, "O": {"Al": {"number": 1.093, "median_distance_angstrom": 1.807}, "Hf": {"number": 0.754, "median_distance_angstrom": 2.115}, "Nb": {"number": 0.744, "median_distance_angstrom": 2.001}, "Ta": {"number": 0.256, "median_distance_angstrom": 2.006}}, "Ta": {"O": {"number": 6.188, "median_distance_angstrom": 2.006}}}, "spectrum": {"note": "Near and below the gap it includes the defect states that so fast a quench leaves.", "photon_energy_ev": [3.4, 3.9, 4.4, 4.9, 5.4, 5.9, 6.4, 6.9, 7.4], "epsilon_2": [0.0, 0.0, 0.033, 0.302, 1.089, 1.938, 2.965, 3.391, 3.573]}, "notes_on_the_results": {"remarks": ["HSE06's highest filled and lowest empty levels at Γ, which may be a defect's, lie 4.21, 4.26, 4.14, 4.41 eV apart in the cells. It puts the six levels on each side of the gap 1.13 eV further apart, on average, than r²SCAN does.", "Tauc's line is fitted to the cells' mean r²SCAN spectrum of independent electrons, raised by that much, where α is 30,000 to 200,000 cm⁻¹. α first reaches 10,000 cm⁻¹ at 4.60 eV and 100,000 cm⁻¹ at 5.30 eV.", "The cells' own indices are 1.981, 1.994, 1.987, 1.958, and those cells' mean density is 5.599 g/cm³."]}, "run_times": ["melt and quench on the learned potential PET-MAD-S 1.6 (with VASP's single points, to correct its pressure), 6 runs (97 to 99 atoms): 6,715 to 9,174 s each on 4 vCPUs (AMD EPYC).", "r²SCAN+rVV10 relaxation in VASP, 6 runs (97 to 99 atoms): 270 to 745 s each on 16 vCPUs (AMD EPYC, Intel Xeon).", "r²SCAN response to a field in VASP, 4 runs (97 to 99 atoms): 924 to 2,026 s each on 16 vCPUs (AMD EPYC, Intel Xeon).", "r²SCAN+rVV10 force constants in VASP, 4 runs (97 to 99 atoms): 606 to 1,348 s each on 16 vCPUs (AMD EPYC).", "r²SCAN+rVV10 elastic constants in VASP, 6 runs (97 to 99 atoms): 641 to 1,576 s each on 16 vCPUs (AMD EPYC, Intel Xeon).", "HSE06 levels in VASP, 4 runs (97 to 99 atoms): 162 to 255 s each on 16 vCPUs (AMD EPYC).", "r²SCAN optical spectrum in VASP, 4 runs (97 to 99 atoms): 531 to 1,367 s each on 16 vCPUs (AMD EPYC, Intel Xeon)."]}